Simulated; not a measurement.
{"material": "ScB₂ on F-terminated diamond(110)", "family": "contacts to diamond", "design": {"semiconductor": "diamond", "face": "(110)", "contact": "ScB2", "termination": "F"}, "name": "ScB₂ on F-terminated diamond(110)", "semiconductor": "diamond", "semiconductor_face": "(110)", "contact": "ScB2", "contact_structure": "relaxed from COD 1510831", "contact_space_group": "P6/mmm", "spin": "none, so any magnetic order is left out", "terminating_element": "F", "segregated_element": null, "method": "Periodic cells of alternating semiconductor and contact, each with two interfaces and its own orientation of the contact, which takes the strain. The learned potential PET-MAD chose each cell's endings and arrangement. Our DFT code then relaxed all but the semiconductor's middle in r²SCAN (PAW, 480 eV). A barrier joins r²SCAN's Fermi level to the bulk's HSE06 band edges through the electrostatic potential in that middle, with spin–orbit coupling in the valence edge. It and the interface energy are means of the cell's two interfaces. The interface energy is against the bulk semiconductor and the strained contact, whose strain energy is the learned potential's, at the chemical potentials given, which are in the middle of any range that is left free, and against the pure element for any added atoms. That with no reservoir has each cell at the potentials that favour it least, of those that the two crystals allow. A relaxation has settled once its forces are under 0.12 eV/Å and the next step promises under 0.03 eV, or once they are under 0.35 eV/Å and two steps have gained under 0.03 eV.", "check_against_measurements": {"summary": "This method failed its comparison with measurements on such contacts. Against published hole barriers of 38 contacts on bare or terminated diamond, it was 0.62 eV off (root mean square), and 0.31 eV too high on average. The difference between two contacts or terminations was 0.66 eV off, which ties with the 0.67 eV of predicting none. Compounds and interface energies are unchecked. That comparison came before terminated faces were made to keep their order, and a rerun of most of those cases was no better. The calculated gap is 5.30 eV, against a measured 5.47 (as quoted by Baumann and Nemanich, Journal of Applied Physics 83, 2072, 1998). So these values are this method's, and aren't known to be a real contact's.", "properties": {}}, "notes": ["with one cell, the barrier is that of the arrangement found, and another search could give a different one", "the interface energy includes the added atoms' binding, against their own gas or crystal, so it can be negative", "every interface is clean and at 0 K; the search lets the outer 3 to 4 Å of each crystal mix, which for a reactive metal can take up most or all of the contact, as that may be only 11 Å thick", "the search is short and can miss the lowest arrangement, and the barriers have no image lowering or band bending", "the k-mesh is shifted to leave out the zone's centre, so states at a band's very edge aren't sampled; a negative barrier means that the Fermi level lies in the band, and its size is rough", "VASP supplied the band edges' small steps from the k-mesh to the true extrema, and the spin–orbit shift", "each face has one terminating atom for each of its outer atoms, and the search favoured arrangements that keep that layer on it under the contact"], "caution": "Some of these results are doubtful; see the notes after them.", "electron_barrier_eV": 1.4, "hole_barrier_eV": 3.9, "hse06_band_gap_eV": 5.3, "interface_energy_J_per_m2": -4.1, "interface_energy_with_no_reservoir_J_per_m2": -3.07, "values_are": "means over the cells", "cells_without_a_result": 0, "barrier_standard_error_eV": 0.23, "barrier_standard_error_is": "from the 0.23 eV by which such a contact's cells usually scatter", "chemical_potentials_against_the_elements_eV": {"C": 0.0, "Sc": -1.37, "B": -0.69}, "cells": [{"contact_face": "(10-10)", "contact_strains_percent": [3.2, -5.9], "area_angstrom2": 53.8, "formula": "C156B50F24Sc30", "electron_barrier_eV": 1.4, "hole_barrier_eV": 3.9, "interface_energy_J_per_m2": -4.1, "rough_electron_barriers_at_the_semiconductors_upper_and_lower_faces_from_the_field_in_its_middle_eV": [1.31, 1.49], "k_mesh": [4, 4, 1], "largest_force_eV_per_angstrom": 0.317, "relaxation_settled": false, "thickest_mixed_layer_angstrom": 0.0, "contact_atoms": 80, "contact_atoms_over_3.6_angstrom_from_the_semiconductors": 80, "structure_from_the_learned_potential": {"lattice_angstrom": [[0.0, 7.121, 0.0], [-7.553, 0.0, 0.0], [0.819, -1.366, 35.47]], "species": ["Sc", "Sc", "Sc", "Sc", "Sc", "B", "B", "B", "B", "B", "B", "B", "B", "B", "B", "Sc", "Sc", "Sc", "Sc", "Sc", "F", "F", "F", "F", "F", "F", "F", "F", "F", "F", "F", "F", "C", "C", "C", "C", "C", "C", "C", "C", "C", "C", "C", "C", "C", "C", "C", "C", "C", "C", "C", "C", "C", "C", "C", "C", "C", "C", "C", "C", "C", "C", "C", "C", "C", "C", "C", "C", "C", "C", "C", "C", "C", "C", "C", "C", "C", "C", "C", "C", "C", "C", "C", "C", "C", "C", "C", "C", "C", "C", "C", "C", "C", "C", "C", "C", "C", "C", "C", "C", "C", "C", "C", "C", "C", "C", "C", "C", "C", "C", "C", "C", "C", "C", "C", "C", "C", "C", "C", "C", "C", "C", "C", "C", "C", "C", "C", "C", "C", "C", "C", "C", "C", "C", "C", "C", "C", "C", "C", "C", "C", "C", "C", "C", "C", "C", "C", "C", "C", "C", "C", "C", "C", "C", "C", "C", "C", "C", "C", "C", "C", "C", "C", "C", "C", "C", "C", "C", "C", "C", "C", "C", "C", "C", "C", "C", "C", "C", "C", "C", "C", "C", "C", "C", "C", "C", "C", "C", "F", "F", "F", "F", "F", "F", "F", "F", "F", "F", "F", "F", "Sc", "Sc", "Sc", "Sc", "Sc", "B", "B", "B", "B", "B", "B", "B", "B", "B", "B", "Sc", "Sc", "Sc", "Sc", "Sc", "B", "B", "B", "B", "B", "B", "B", "B", "B", "B", "Sc", "Sc", "Sc", "Sc", "Sc", "B", "B", "B", "B", "B", "B", "B", "B", "B", "B", "Sc", "Sc", "Sc", "Sc", "Sc", "B", "B", "B", "B", "B", "B", "B", "B", "B", "B"], "cartesian_positions_angstrom": [[-0.266, 2.958, -13.011], [-3.293, 1.53, -13.01], [-1.779, 5.804, -13.01], [-6.311, 0.11, -13.007], [-4.8, 4.377, -13.006], [-1.021, 0.82, -12.08], [-2.54, 3.665, -12.077], [-7.058, 5.098, -12.072], [-4.054, 6.509, -12.07], [-5.556, 2.242, -12.062], [-1.78, 2.243, -11.231], [-6.304, 3.665, -11.212], [-0.267, 6.523, -11.213], [-3.287, 5.081, -11.212], [-4.807, 0.817, -11.21], [-1.02, 4.374, -10.283], [-2.537, 0.109, -10.285], [-7.1, 1.564, -10.236], [-5.558, 5.797, -10.224], [-4.02, 2.92, -10.221], [-1.254, 1.308, -8.16], [-3.785, 1.311, -8.169], [-7.531, 3.126, -8.181], [-2.518, 3.134, -8.165], [-6.318, 4.866, -8.137], [-5.011, 6.695, -8.132], [-5.058, 3.153, -8.133], [-6.266, 1.279, -8.122], [-3.781, 4.849, -8.114], [-1.256, 4.846, -8.098], [-2.52, 6.701, -8.108], [-7.559, 6.712, -8.11], [-1.259, 1.811, -6.865], [-3.772, 1.812, -6.862], [-2.518, 2.637, -6.862], [-0.0, 2.637, -6.871], [-5.036, 2.635, -6.844], [-5.038, 6.19, -6.837], [-6.299, 5.376, -6.842], [-6.295, 1.813, -6.844], [-7.556, 6.202, -6.834], [-3.78, 5.365, -6.836], [-1.258, 5.379, -6.819], [-2.522, 6.192, -6.824], [-7.552, 3.574, -5.674], [-2.513, 3.576, -5.666], [-3.78, 0.875, -5.663], [-1.262, 0.876, -5.662], [-6.295, 4.435, -5.663], [-5.042, 0.02, -5.662], [-5.034, 3.573, -5.659], [-3.772, 4.433, -5.654], [-1.256, 4.43, -5.653], [-7.551, 0.019, -5.654], [-2.521, 0.017, -5.661], [-6.295, 0.88, -5.659], [-0.001, 2.67, -4.409], [-5.034, 2.668, -4.401], [-3.779, 1.782, -4.406], [-1.259, 1.785, -4.403], [-6.298, 5.339, -4.398], [-2.519, 2.668, -4.408], [-5.038, 6.229, -4.402], [-7.553, 6.229, -4.401], [-3.778, 5.339, -4.401], [-2.516, 6.227, -4.399], [-6.295, 1.787, -4.404], [-1.254, 5.342, -4.398], [0.0, 0.0, -3.147], [-1.259, 4.451, -3.147], [0.0, 3.561, -3.147], [-1.259, 0.89, -3.147], [-5.036, 0.0, -3.147], [-6.294, 4.451, -3.147], [-5.036, 3.561, -3.147], [-6.294, 0.89, -3.147], [-2.518, 0.0, -3.147], [-3.777, 4.451, -3.147], [-2.518, 3.561, -3.147], [-3.777, 0.89, -3.147], [-6.294, 1.78, -1.888], [0.0, 6.231, -1.888], [-6.294, 5.341, -1.888], [0.0, 2.67, -1.888], [-3.777, 1.78, -1.888], [-5.036, 6.231, -1.888], [-3.777, 5.341, -1.888], [-5.036, 2.67, -1.888], [-1.259, 1.78, -1.888], [-2.518, 6.231, -1.888], [-1.259, 5.341, -1.888], [-2.518, 2.67, -1.888], [-5.036, 3.561, -0.629], [-6.294, 0.89, -0.629], [-5.036, 0.0, -0.629], [-6.294, 4.451, -0.629], [-2.518, 3.561, -0.629], [-3.777, 0.89, -0.629], [-2.518, 0.0, -0.629], [-3.777, 4.451, -0.629], [0.0, 3.561, -0.629], [-1.259, 0.89, -0.629], [0.0, 0.0, -0.629], [-1.259, 4.451, -0.629], [-3.777, 5.341, 0.629], [-5.036, 2.67, 0.629], [-3.777, 1.78, 0.629], [-5.036, 6.231, 0.629], [-1.259, 5.341, 0.629], [-2.518, 2.67, 0.629], [-1.259, 1.78, 0.629], [-2.518, 6.231, 0.629], [-6.294, 5.341, 0.629], [-7.553, 2.67, 0.629], [-6.294, 1.78, 0.629], [-7.553, 6.231, 0.629], [-2.518, 0.0, 1.888], [-3.777, 4.451, 1.888], [-2.518, 3.561, 1.888], [-3.777, 0.89, 1.888], [0.0, 0.0, 1.888], [-1.259, 4.451, 1.888], [0.0, 3.561, 1.888], [-1.259, 0.89, 1.888], [-5.036, 0.0, 1.888], [-6.294, 4.451, 1.888], [-5.036, 3.561, 1.888], [-6.294, 0.89, 1.888], [-1.259, 1.78, 3.147], [-2.518, 6.231, 3.147], [-1.259, 5.341, 3.147], [-2.518, 2.67, 3.147], [-6.294, 1.78, 3.147], [-7.553, 6.231, 3.147], [-6.294, 5.341, 3.147], [-7.553, 2.67, 3.147], [-3.777, 1.78, 3.147], [-5.036, 6.231, 3.147], [-3.777, 5.341, 3.147], [-5.036, 2.67, 3.147], [-2.514, 0.001, 4.404], [-5.035, 3.564, 4.397], [-3.773, 0.886, 4.407], [-1.257, 0.89, 4.406], [-3.775, 4.448, 4.4], [-7.556, 3.565, 4.401], [-5.033, -0.004, 4.406], [-6.296, 0.882, 4.402], [-2.517, 3.556, 4.405], [-1.261, 4.453, 4.401], [-6.294, 4.453, 4.399], [-0.004, -0.003, 4.402], [-2.516, 6.23, 5.659], [-7.554, 2.671, 5.663], [-1.262, 1.784, 5.663], [-1.258, 5.338, 5.658], [-5.037, 2.676, 5.655], [-3.774, 5.335, 5.659], [0.002, 6.235, 5.662], [-6.294, 1.778, 5.665], [-3.777, 1.781, 5.667], [-5.028, 6.232, 5.66], [-2.517, 2.672, 5.664], [-6.292, 5.342, 5.66], [-2.515, 0.022, 6.914], [-1.255, 4.434, 6.921], [-3.771, 4.429, 6.917], [-0.0, 0.023, 6.909], [-5.032, 3.58, 6.916], [-6.29, 0.871, 6.919], [-5.032, 0.019, 6.924], [-1.258, 0.881, 6.924], [0.004, 3.576, 6.932], [-3.773, 0.877, 6.932], [-2.512, 3.572, 6.923], [-6.288, 4.434, 6.927], [-1.254, 5.384, 8.081], [-2.521, 6.194, 8.077], [-7.554, 6.211, 8.089], [-5.024, 2.638, 8.093], [-5.034, 6.198, 8.092], [-3.785, 5.371, 8.099], [-6.282, 1.814, 8.102], [-6.297, 5.387, 8.102], [0.01, 2.633, 8.117], [-2.507, 2.639, 8.119], [-1.249, 1.815, 8.127], [-3.768, 1.818, 8.123], [-2.526, 6.733, 9.348], [0.005, 6.736, 9.365], [-5.006, 6.727, 9.377], [-5.047, 3.183, 9.376], [-1.251, 4.885, 9.376], [-3.763, 4.886, 9.398], [-2.519, 3.156, 9.409], [-6.264, 1.301, 9.397], [-7.515, 3.151, 9.416], [-6.308, 4.897, 9.415], [-3.781, 1.338, 9.443], [-1.24, 1.335, 9.444], [-3.961, 2.984, 11.472], [-5.489, 5.854, 11.481], [-7.033, 1.625, 11.498], [-2.471, 0.172, 11.528], [-0.951, 4.437, 11.538], [-4.745, 0.877, 12.459], [-3.225, 5.143, 12.459], [-0.205, 6.584, 12.459], [-6.242, 3.725, 12.463], [-1.72, 2.305, 12.479], [-5.492, 2.302, 13.315], [-3.99, 6.57, 13.32], [-2.478, 3.725, 13.327], [-6.996, 5.159, 13.323], [-0.96, 0.88, 13.329], [-4.737, 4.438, 14.258], [-6.248, 0.17, 14.259], [-3.23, 1.59, 14.261], [-1.717, 5.864, 14.26], [-0.205, 3.019, 14.263], [-0.961, 0.88, 15.179], [-2.476, 3.728, 15.18], [-5.493, 2.304, 15.179], [-3.986, 6.574, 15.177], [-7.002, 5.156, 15.177], [-1.718, 2.304, 16.084], [-3.229, 5.152, 16.083], [-6.248, 3.728, 16.083], [-4.739, 0.879, 16.083], [-0.206, 6.577, 16.083], [-3.982, 3.016, 16.998], [-5.493, 5.864, 16.998], [-0.96, 4.44, 16.996], [-7.004, 1.592, 16.997], [-2.472, 0.167, 16.997], [-1.716, 2.304, 17.902], [-3.227, 5.152, 17.902], [-6.248, 3.728, 17.901], [-4.738, 0.879, 17.901], [-0.206, 6.576, 17.902], [-2.472, 3.728, 18.82], [-3.982, 6.576, 18.82], [-7.004, 5.152, 18.82], [-5.493, 2.303, 18.82], [-0.962, 0.879, 18.82], [-4.737, 4.44, 19.722], [-6.247, 0.167, 19.724], [-1.716, 5.864, 19.724], [-0.204, 3.016, 19.724], [-3.226, 1.59, 19.724], [-2.472, 3.726, 20.639], [-3.983, 6.575, 20.639], [-7.002, 5.151, 20.639], [-5.491, 2.302, 20.639], [-0.961, 0.878, 20.638], [-3.23, 5.148, 21.545], [-4.737, 0.878, 21.543], [-0.204, 6.575, 21.542], [-6.245, 3.729, 21.544], [-1.719, 2.302, 21.542]]}, "structure_relaxed_in_r2scan": {"lattice_angstrom": [[0.0, 7.121, 0.0], [-7.553, 0.0, 0.0], [0.717, -1.327, 36.379]], "species": ["Sc", "Sc", "Sc", "Sc", "Sc", "B", "B", "B", "B", "B", "B", "B", "B", "B", "B", "Sc", "Sc", "Sc", "Sc", "Sc", "F", "F", "F", "F", "F", "F", "F", "F", "F", "F", "F", "F", "C", "C", "C", "C", "C", "C", "C", "C", "C", "C", "C", "C", "C", "C", "C", "C", "C", "C", "C", "C", "C", "C", "C", "C", "C", "C", "C", "C", "C", "C", "C", "C", "C", "C", "C", "C", "C", "C", "C", "C", "C", "C", "C", "C", "C", "C", "C", "C", "C", "C", "C", "C", "C", "C", "C", "C", "C", "C", "C", "C", "C", "C", "C", "C", "C", "C", "C", "C", "C", "C", "C", "C", "C", "C", "C", "C", "C", "C", "C", "C", "C", "C", "C", "C", "C", "C", "C", "C", "C", "C", "C", "C", "C", "C", "C", "C", "C", "C", "C", "C", "C", "C", "C", "C", "C", "C", "C", "C", "C", "C", "C", "C", "C", "C", "C", "C", "C", "C", "C", "C", "C", "C", "C", "C", "C", "C", "C", "C", "C", "C", "C", "C", "C", "C", "C", "C", "C", "C", "C", "C", "C", "C", "C", "C", "C", "C", "C", "C", "C", "C", "C", "C", "C", "C", "C", "C", "F", "F", "F", "F", "F", "F", "F", "F", "F", "F", "F", "F", "Sc", "Sc", "Sc", "Sc", "Sc", "B", "B", "B", "B", "B", "B", "B", "B", "B", "B", "Sc", "Sc", "Sc", "Sc", "Sc", "B", "B", "B", "B", "B", "B", "B", "B", "B", "B", "Sc", "Sc", "Sc", "Sc", "Sc", "B", "B", "B", "B", "B", "B", "B", "B", "B", "B", "Sc", "Sc", "Sc", "Sc", "Sc", "B", "B", "B", "B", "B", "B", "B", "B", "B", "B"], "cartesian_positions_angstrom": [[-0.196, 2.962, -13.483], [-3.228, 1.531, -13.489], [-1.704, 5.808, -13.466], [-6.243, 0.12, -13.464], [-4.715, 4.391, -13.501], [-0.962, 0.827, -12.583], [-2.478, 3.664, -12.596], [-6.978, 5.098, -12.587], [-3.976, 6.521, -12.563], [-5.475, 2.26, -12.596], [-1.754, 2.233, -11.74], [-6.169, 3.697, -11.772], [-0.198, 6.529, -11.668], [-3.236, 5.091, -11.68], [-4.713, 0.829, -11.674], [-0.95, 4.327, -10.742], [-2.451, 0.108, -10.744], [-7.019, 1.633, -10.686], [-5.502, 5.811, -10.733], [-3.981, 2.952, -10.738], [-1.209, 1.281, -8.099], [-3.765, 1.171, -8.047], [-7.658, 3.076, -9.434], [-2.552, 3.064, -8.201], [-6.357, 4.693, -8.049], [-5.109, 6.643, -8.207], [-5.007, 3.058, -8.223], [-6.349, 1.303, -8.148], [-3.782, 4.814, -8.11], [-1.186, 4.691, -8.046], [-2.47, 6.603, -8.224], [-7.56, 6.632, -8.165], [-1.2, 1.882, -6.861], [-3.777, 1.8, -6.842], [-2.512, 2.639, -6.888], [-0.0, 2.71, -6.804], [-5.039, 2.642, -6.899], [-5.061, 6.182, -6.899], [-6.314, 5.326, -6.847], [-6.354, 1.892, -6.884], [-7.552, 6.175, -6.877], [-3.78, 5.379, -6.876], [-1.241, 5.333, -6.852], [-2.5, 6.182, -6.898], [-7.555, 3.559, -5.634], [-2.516, 3.576, -5.679], [-3.78, 0.872, -5.666], [-1.247, 0.884, -5.688], [-6.304, 4.435, -5.641], [-5.053, 0.017, -5.696], [-5.037, 3.582, -5.684], [-3.774, 4.45, -5.67], [-1.254, 4.436, -5.644], [-7.548, 0.012, -5.69], [-2.506, 0.021, -5.693], [-6.303, 0.891, -5.703], [0.0, 2.68, -4.379], [-5.032, 2.665, -4.416], [-3.776, 1.771, -4.407], [-1.253, 1.777, -4.408], [-6.288, 5.34, -4.401], [-2.518, 2.664, -4.411], [-5.037, 6.235, -4.416], [-7.555, 6.229, -4.41], [-3.778, 5.344, -4.407], [-2.518, 6.232, -4.416], [-6.298, 1.78, -4.412], [-1.267, 5.339, -4.403], [0.0, 0.0, -3.147], [-1.259, 4.451, -3.147], [0.0, 3.561, -3.147], [-1.259, 0.89, -3.147], [-5.036, 0.0, -3.147], [-6.294, 4.451, -3.147], [-5.036, 3.561, -3.147], [-6.294, 0.89, -3.147], [-2.518, 0.0, -3.147], [-3.777, 4.451, -3.147], [-2.518, 3.561, -3.147], [-3.777, 0.89, -3.147], [-6.294, 1.78, -1.888], [0.0, 6.231, -1.888], [-6.294, 5.341, -1.888], [0.0, 2.67, -1.888], [-3.777, 1.78, -1.888], [-5.036, 6.231, -1.888], [-3.777, 5.341, -1.888], [-5.036, 2.67, -1.888], [-1.259, 1.78, -1.888], [-2.518, 6.231, -1.888], [-1.259, 5.341, -1.888], [-2.518, 2.67, -1.888], [-5.036, 3.561, -0.629], [-6.294, 0.89, -0.629], [-5.036, 0.0, -0.629], [-6.294, 4.451, -0.629], [-2.518, 3.561, -0.629], [-3.777, 0.89, -0.629], [-2.518, 0.0, -0.629], [-3.777, 4.451, -0.629], [0.0, 3.561, -0.629], [-1.259, 0.89, -0.629], [0.0, 0.0, -0.629], [-1.259, 4.451, -0.629], [-3.777, 5.341, 0.629], [-5.036, 2.67, 0.629], [-3.777, 1.78, 0.629], [-5.036, 6.231, 0.629], [-1.259, 5.341, 0.629], [-2.518, 2.67, 0.629], [-1.259, 1.78, 0.629], [-2.518, 6.231, 0.629], [-6.294, 5.341, 0.629], [-7.553, 2.67, 0.629], [-6.294, 1.78, 0.629], [-7.553, 6.231, 0.629], [-2.518, 0.0, 1.888], [-3.777, 4.451, 1.888], [-2.518, 3.561, 1.888], [-3.777, 0.89, 1.888], [0.0, 0.0, 1.888], [-1.259, 4.451, 1.888], [0.0, 3.561, 1.888], [-1.259, 0.89, 1.888], [-5.036, 0.0, 1.888], [-6.294, 4.451, 1.888], [-5.036, 3.561, 1.888], [-6.294, 0.89, 1.888], [-1.259, 1.78, 3.147], [-2.518, 6.231, 3.147], [-1.259, 5.341, 3.147], [-2.518, 2.67, 3.147], [-6.294, 1.78, 3.147], [-7.553, 6.231, 3.147], [-6.294, 5.341, 3.147], [-7.553, 2.67, 3.147], [-3.777, 1.78, 3.147], [-5.036, 6.231, 3.147], [-3.777, 5.341, 3.147], [-5.036, 2.67, 3.147], [-2.517, 0.0, 4.399], [-5.034, 3.558, 4.407], [-3.776, 0.89, 4.409], [-1.258, 0.894, 4.387], [-3.776, 4.448, 4.408], [-7.55, 3.559, 4.411], [-5.035, -0.001, 4.412], [-6.293, 0.89, 4.411], [-2.519, 3.56, 4.412], [-1.258, 4.447, 4.411], [-6.292, 4.446, 4.408], [0.001, -0.0, 4.396], [-2.518, 6.226, 5.653], [-7.554, 2.668, 5.669], [-1.258, 1.776, 5.626], [-1.256, 5.338, 5.668], [-5.033, 2.672, 5.667], [-3.774, 5.338, 5.668], [0.004, 6.229, 5.651], [-6.292, 1.784, 5.676], [-3.775, 1.782, 5.674], [-5.035, 6.225, 5.673], [-2.515, 2.667, 5.67], [-6.295, 5.338, 5.667], [-2.508, 0.016, 6.889], [-1.258, 4.432, 6.949], [-3.763, 4.436, 6.94], [-0.008, 0.015, 6.884], [-5.035, 3.578, 6.928], [-6.296, 0.87, 6.94], [-5.035, 0.009, 6.938], [-1.26, 0.891, 6.875], [-0.005, 3.562, 6.958], [-3.773, 0.872, 6.938], [-2.509, 3.565, 6.96], [-6.304, 4.434, 6.943], [-1.255, 5.399, 8.118], [-2.498, 6.24, 8.094], [-7.565, 6.238, 8.087], [-5.034, 2.645, 8.106], [-5.033, 6.194, 8.142], [-3.754, 5.39, 8.133], [-6.304, 1.811, 8.144], [-6.31, 5.39, 8.134], [-0.062, 2.564, 8.139], [-2.458, 2.562, 8.14], [-1.261, 1.738, 8.047], [-3.768, 1.809, 8.142], [-2.448, 6.861, 9.303], [-0.058, 6.859, 9.277], [-5.031, 6.714, 9.415], [-5.044, 3.244, 9.336], [-1.258, 4.937, 9.422], [-3.685, 4.906, 9.409], [-2.46, 3.107, 9.433], [-6.239, 1.354, 9.446], [-7.604, 3.13, 9.411], [-6.367, 4.91, 9.427], [-3.832, 1.347, 9.437], [-1.126, 1.182, 10.708], [-4.009, 3.046, 11.907], [-5.509, 5.902, 11.914], [-7.111, 1.615, 11.882], [-2.422, 0.245, 11.909], [-0.998, 4.476, 11.924], [-4.766, 0.918, 12.859], [-3.261, 5.19, 12.858], [-0.213, 6.578, 12.907], [-6.269, 3.768, 12.85], [-1.781, 2.405, 12.99], [-5.517, 2.343, 13.744], [-4.017, 6.62, 13.747], [-2.512, 3.783, 13.794], [-7.027, 5.191, 13.763], [-0.998, 0.932, 13.798], [-4.769, 4.483, 14.649], [-6.274, 0.208, 14.65], [-3.266, 1.634, 14.658], [-1.75, 5.91, 14.654], [-0.228, 3.061, 14.656], [-0.989, 0.922, 15.591], [-2.513, 3.788, 15.603], [-5.522, 2.346, 15.58], [-4.014, 6.62, 15.583], [-7.03, 5.189, 15.589], [-1.747, 2.351, 16.505], [-3.262, 5.2, 16.509], [-6.272, 3.769, 16.502], [-4.769, 0.922, 16.499], [-0.235, 6.617, 16.501], [-4.013, 3.059, 17.402], [-5.524, 5.907, 17.403], [-0.992, 4.484, 17.403], [-7.033, 1.634, 17.406], [-2.503, 0.211, 17.408], [-1.746, 2.349, 18.317], [-3.259, 5.202, 18.32], [-6.276, 3.769, 18.318], [-4.769, 0.922, 18.317], [-0.234, 6.618, 18.316], [-2.501, 3.773, 19.238], [-4.013, 6.617, 19.24], [-7.034, 5.195, 19.239], [-5.526, 2.344, 19.24], [-0.992, 0.924, 19.238], [-4.767, 4.483, 20.152], [-6.281, 0.212, 20.152], [-1.748, 5.908, 20.152], [-0.232, 3.056, 20.154], [-3.257, 1.633, 20.151], [-2.497, 3.772, 21.054], [-4.018, 6.617, 21.056], [-7.034, 5.196, 21.054], [-5.527, 2.344, 21.054], [-0.988, 0.925, 21.054], [-3.258, 5.197, 21.974], [-4.765, 0.916, 21.964], [-0.234, 6.615, 21.971], [-6.279, 3.779, 21.968], [-1.748, 2.35, 21.965]]}}], "notes_on_the_results": {"notes": ["in cell 1 some or most of the terminating atoms have left the carbon, so the face is no longer as it's named", "the relaxation of cell 1 stopped before it had settled, so those values aren't a fully relaxed interface's", "the search could add or remove atoms at the chemical potentials given, as if from a reservoir, and the interface energy includes what that gained; had the two crystals been their only source, with pure elements left over, the same cells would give −3.07 J/m², or less if those elements reacted in turn"]}, "run_times": ["structure search with the learned potential PET-MAD, 2 runs (252 to 260 atoms): 1,939 to 2,035 s each on 16 vCPUs (AMD EPYC).", "r²SCAN relaxation in our DFT code (260 atoms): 953 s on 16 vCPUs (AMD EPYC).", "r²SCAN single point in our DFT code (260 atoms): 698 s on 16 vCPUs (AMD EPYC)."]}